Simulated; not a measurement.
{"formula": "MnNi6Cu5", "space_group": "P2/m", "property": "electric field gradients and quadrupole couplings", "method": {"name": "r²SCAN", "program": "our DFT code", "known_error": "In our tests on 74 crystals, none a known magnet or with a U, 83 quadrupole couplings lay typically 10% from the measured ones, but small ones can be far off, and in four salts with nearly degenerate d orbitals Fe's Mössbauer splittings were mostly 1.6 to 3 times too large."}, "notes": ["The gradients are for atoms at rest. Vzz is the tensor's principal value of largest size. A coupling is the size of eQVzz/h, for the isotope's tabulated quadrupole moment Q (Stone, IAEA, INDC(NDS)-0833, 2021). A site's number counts its element's sites in the structure's order.", "The gradients are those of the magnetic state, whose order, uneven filling of the orbitals or slight distortion can give a site a gradient or an asymmetry that the structure's symmetry forbids. Where it makes a site's atoms differ, the largest is given. An NQR line leaves out the hyperfine field of that order, which would split it.", "The remaining notes are on the crystal's structure and ground state.", "r²SCAN can give a metal moments that are too large, or that the real one lacks, and can choose the wrong order."], "caution": "Some of these results are doubtful; see the notes after them.", "structure": {"cell": {"a": 4.296, "b": 5.056, "c": 6.123, "beta": 91.34}, "sites": [["Mn", "1a", 0, 0, 0], ["Ni", "2j", 0.5, 0.2521, 0], ["Ni", "4o", 0.1644, 0.2511, 0.3345], ["Cu", "1b", 0, 0.5, 0], ["Cu", "2m", 0.3387, 0, 0.6651], ["Cu", "2n", 0.3351, 0.5, 0.6687]], "relaxed_in": "r²SCAN", "starting_structure": "a calculated one from the Alexandria database"}, "values": {"sites": {"Mn": {"Vzz_1e21_V_per_m2": -1.09, "asymmetry": 0.25, "isotope": "55Mn", "quadrupole_coupling_size_MHz": 8.72, "highest_NQR_line_MHz": 2.58}, "Ni1": {"Vzz_1e21_V_per_m2": -1.04, "asymmetry": 0.82, "isotope": "61Ni", "quadrupole_coupling_size_MHz": 4.09, "highest_NQR_line_MHz": 2.26}, "Ni2": {"Vzz_1e21_V_per_m2": -0.95, "asymmetry": 0.27, "isotope": "61Ni", "quadrupole_coupling_size_MHz": 3.74, "highest_NQR_line_MHz": 1.89}, "Cu1": {"Vzz_1e21_V_per_m2": 1.48, "asymmetry": 0.43, "Vzz_axis": "along b (towards a neighbouring Mn)", "isotope": "63Cu", "quadrupole_coupling_size_MHz": 7.86, "highest_NQR_line_MHz": 4.05}, "Cu2": {"Vzz_1e21_V_per_m2": 0.69, "asymmetry": 0.65, "Vzz_axis": "along its bonds to Cu and Mn", "isotope": "63Cu", "quadrupole_coupling_size_MHz": 3.69, "highest_NQR_line_MHz": 1.97}, "Cu3": {"Vzz_1e21_V_per_m2": 0.32, "asymmetry": 0.88, "Vzz_axis": "at 71° to its shortest bond (to Ni)", "isotope": "63Cu", "quadrupole_coupling_size_MHz": 1.72, "highest_NQR_line_MHz": 0.965}}}, "ground_state": {"method": "r²SCAN", "program": "our DFT code", "energy_above_hull_meV_per_atom": 84, "magnetic_order": "ferromagnetic"}, "notes_on_the_results": {"notes": ["At Cu3, a coarser mesh of k-points changes the gradient by 12%.", "By Löwdin's projections, Cu1's d orbitals hold 9.74 electrons, and dxy + dx²−y² − (dxz + dyz)/2 − dz² is +0.02, with z along the axis of Vzz; Cu2's d orbitals hold 9.74 electrons, and dxy + dx²−y² − (dxz + dyz)/2 − dz² is +0.01, with z along the axis of Vzz; Cu3's d orbitals hold 9.75 electrons, and dxy + dx²−y² − (dxz + dyz)/2 − dz² is 0.00, with z along the axis of Vzz. These counts move charge from anions to cations, so they compare only between sites with like neighbours, and to about 0.03 electron. A positive imbalance makes Vzz more positive, but uneven p orbitals, which aren't counted, often outweigh it.", "The gradient at Ni1 and Ni2 is less sure than the known error says. In our repeats of gradients over 0.3 × 10²¹ V/m² that passed our other checks, our DFT code's and VASP's sizes differed by over a quarter at 17 of 48 sites of Ni and 12 of 44 of Ir, against 4% of all others.", "At Mn, Ni1 and Ni2, a coarser mesh of k-points may change the gradient by up to a quarter, or by 0.04 × 10²¹ V/m² where it is small.", "Where the asymmetry is near 1, Vzz's sign and axis say little."]}, "run_times": {"this_property": ["Our DFT code, r²SCAN single point with electric field gradients, 2 runs (12 atoms, spin-polarised): 91 s (630 k-points) and 3.5 min (1,386 k-points) on 16 vCPUs (Intel Xeon).", "Our DFT code, r²SCAN single point (12 atoms, 630 k-points, spin-polarised): 1.7 min on 16 vCPUs (AMD EPYC).", "Together these used 1.8 vCPU-hours."]}}